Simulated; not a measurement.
{"step": "cyclo[C(CH3)CH2CH2CH2CH]* → cyclo[C(CH3)CH2CH2CHCH]* + H*", "face": "PtSi(011)", "about": "Part of a network of reactions for the thermal atomic layer deposition of PtSi on itself. The slab was cut from the crystal at rev-vdW-DF2's lattice (a = 5.657, b = 3.626, c = 5.967 Å), and is 8.2 Å thick, with its lowest 50% of atoms held and Si outermost. In rev-vdW-DF2 it had the lowest surface energy of 37 endings of 9 low-index faces that aren't polar, each in its smallest cell, at chemical potentials midway between those of the film's equilibria with its two neighbouring solids. In rev-vdW-DF2's tests of this slab with Cl, CO and an adatom, a finer k-mesh than the energies' moved an energy of adsorption by up to 0.02 eV (1.4%), and more held layers by 0.11 eV (9.7%), where the percentages are of those energies' mean size.", "method": "Plane-wave PAW DFT in our DFT code. rev-vdW-DF2 made the structures and vibrations, from starts that learned potentials proposed, and r²SCAN+rVV10, optB88-vdW and RPBE are single points on those structures. optB88-vdW is close kin to rev-vdW-DF2, so their agreement shows little, and RPBE has no dispersion, so it binds large fragments too weakly. A star marks what is adsorbed. Each fragment is alone in its cell on a clean face, where a film that grows is crowded and rough. Energies are electronic, with no zero-point energy unless they say so. The slab is Pt48Si48, with its lowest 48 atoms held, in a cell of 1.58 nm² by 25 Å, with a dipole correction. Its k-mesh is 2×2 shifted for structures and 2×2 shifted for energies, which are extrapolated from a Gaussian smearing of 0.2 eV. Each energy had a search for lower electronic states. rev-vdW-DF2's also tested for a magnet, and the other methods have spin only where it found one. Wavenumbers are with the slab held still, so by the reduced mass the stretch of a bond to one of its atoms is too low, by up to about half where that atom is much the lighter. Reactants and products are each at their lowest found, and apart, from runs that aren't among those timed here. Free molecules and solids were relaxed in rev-vdW-DF2 too, in cells and meshes of their own, and each method has one cutoff for them and the slab. Atoms count as bonded within 1.22 times the sum of their covalent radii plus 0.1 Å, and hollows of different stacking aren't told apart.", "search": "The learned potential PET-MAD began 18 scans and 40 guesses with the bonds half made, and refined the lowest, which it also tried at 24 other places. Another learned potential climbed from 32 copies of the lowest tops. DFT tried 3 of the lowest paths, and a lower one may exist. Moves between sites and conformers are taken to be faster than the step. One calculator jumped between all these structures, which is the likely cause of any warning on its trajectory's energy.", "known_errors": ["Against 15 barriers of small molecules on Ru, Rh, Ir and NiAl, derived from measurements (three are those of functionals that match molecular beams, one of them RPBE), the mean absolute error was 0.41 eV (46% of the mean size) in rev-vdW-DF2, 0.50 (55%) in r²SCAN+rVV10, 0.35 (39%) in optB88-vdW and 0.16 (18%) in RPBE. On average rev-vdW-DF2 put the 7 from the gas 0.56 eV (77%) too low, the 5 splittings on the surface 0.29 eV (31%) too low and the 3 recombinations 0.28 eV (22%) too high. In rev-vdW-DF2, 29 differences between them of over 0.2 eV (0.87 on average) were 58% off, and 86% had the right sign. So rev-vdW-DF2 missed our pass mark (0.2 eV and 25%, with differences under 50% off and 85% right in sign). RPBE met it. Trends between faces are barely tested. No measured case had a halogen, a precursor or a large ligand, or was on Mo or a silicide.", "A random 162 steps were searched again on PET-MAD alone, about three times as hard and from another seed. In rev-vdW-DF2 its top was over 0.1 eV lower (about 14% of a typical barrier) in 24, and that much higher in 11. Only 10 of the lower ones were converged saddles that lead to the products, and those were at most 0.5 eV lower.", "As a test of the program alone, VASP made r²SCAN+rVV10 single points on the same structures for 1099 steps of smaller fragments without spin. Its barriers differed from our DFT code's by a mean 0.004 eV (0.6% of their mean size), and by at most 0.03."], "outcome": "The top is a saddle that was converged on DFT's forces, with a negative curvature along its mode. DFT relaxations from its two sides gave the structures before and after it. Those could stop at 0.05 eV/Å, so either may be a shelf and no true minimum. The saddle's mode hardly changes the reacting C–H distance, so it's mainly another motion, such as a turn, a slide or an approach to the slab.", "top_above_the_reactants_eV": {"rev-vdW-DF2": 1.16, "r²SCAN+rVV10": 1.3, "optB88-vdW": 1.15, "RPBE": 1.12, "range": "0.18 eV, 15% of their mean size (0.15 eV without RPBE)"}, "top_above_the_free_molecule_eV": {"rev-vdW-DF2": -0.63, "r²SCAN+rVV10": -0.8, "optB88-vdW": -0.66, "RPBE": 0.48, "range": "1.28 eV, 199% of their mean size (0.17 eV without RPBE)", "signs": "differ, but only by RPBE's"}, "reaction_energy_eV": {"rev-vdW-DF2": -0.11, "r²SCAN+rVV10": -0.25, "optB88-vdW": -0.02, "RPBE": -0.04, "range": "0.23 eV, 219% of their mean size (0.23 eV without RPBE)", "signs": "too near zero to tell"}, "rates": {"about": "By transition-state theory, at kT/h over the highest in free energy of the top and the two sides, with no tunnelling, diffusion or count of equivalent paths. Where two fragments meet, a constant is per site, and is to be multiplied by both coverages. The adsorbate's atoms vibrate harmonically on a rigid slab, with imaginary modes and those under 50 cm⁻¹ raised to that, which understates the entropy of what is loosely bound.", "°C": [200, 300, 400], "forward": {"rev-vdW-DF2_zero_point_change_to_the_top_eV": -0.06, "rev-vdW-DF2_prefactor_over_the_top_at_300_°C_per_s": "3.7e+13", "log10_rate_constant_per_s": {"rev-vdW-DF2": [1.8, 4.0, 5.4], "r²SCAN+rVV10": [0.3, 2.7, 4.4], "optB88-vdW": [1.9, 4.0, 5.5], "RPBE": [2.2, 4.3, 5.7], "range": [1.9, 1.6, 1.3], "range_without_RPBE": [1.6, 1.3, 1.1]}}, "backward": {"rev-vdW-DF2_zero_point_change_to_the_top_eV": 0.05, "rev-vdW-DF2_prefactor_over_the_top_at_300_°C_per_s": "1.1e+14", "log10_rate_constant_per_s": {"rev-vdW-DF2": [0.0, 2.5, 4.3], "r²SCAN+rVV10": [-3.1, 0.0, 2.1], "optB88-vdW": [1.0, 3.3, 5.0], "RPBE": [1.1, 3.4, 5.0], "range": [4.2, 3.4, 2.9], "range_without_RPBE": [4.1, 3.3, 2.9]}}, "from_the_gas": {"about": "Of an ideal gas that is trapped at every collision, and then either leaves or takes this step, on 15 sites a nm².", "collisions_per_site_and_s_at_10_Pa": [8900.0, 8100.0, 7500.0], "log10_chance_per_collision": {"rev-vdW-DF2": [0.0, -0.1, -0.4], "r²SCAN+rVV10": [0.0, 0.0, 0.0], "optB88-vdW": [0.0, -0.1, -0.2], "RPBE": [-10.2, -9.1, -8.4], "range": [10.2, 9.1, 8.4], "range_without_RPBE": [0.0, 0.1, 0.4]}}}, "in_rev-vdW-DF2": {"apart": {"cyclo[C(CH3)CH2CH2CH2CH]*": "C to 1 Si (×2)", "cyclo[C(CH3)CH2CH2CHCH]*": "C to 1 Si (×2); C to 1 Pt", "H*": "H to 1 Si"}, "along_the_path": {"before": {"eV_against_the_top_on_the_structures_mesh": -0.25, "parting_C8–H10_Å": 1.1, "bonded": "C to 1 Si"}, "top": {"eV_against_the_top_on_the_structures_mesh": 0.0, "parting_C8–H10_Å": 1.12, "bonded": "C to 1 Si"}, "after": {"eV_against_the_top_on_the_structures_mesh": -0.79, "parting_C8–H10_Å": 2.59, "bonded": "C to 1 Si; H to 1 Si"}}, "at_the_top": {"bonds_to_the_slab_Å": {"C5–Si(s)": [2.2]}, "own_bonds_Å": {"C1–C5": 1.51, "C5–C6": 1.4, "C6–C8": 1.48, "C8–C11": 1.54, "C5–C14": 1.53, "C11–C14": 1.54}, "bader_charge_e": -0.01, "bader_charges_e": {"C1": 0.02, "C5": -0.27, "C6": -0.06, "C8": 0.01, "C11": 0.03, "C14": 0.03}, "work_function_eV": {"clean": 5.07, "with_it": 4.26}, "largest_move_of_a_slab_atom_Å": 0.09, "wavenumbers_cm-1": "50i 50 56 86 134 164 210 237 257 308 342 552 618 741 777 815 859 901 909 967 992 1007 1015 1092 1118 1175 1187 1238 1259 1268 1305 1355 1362 1410 1422 1425 1434 1454 2718 2892 2909 2912 2923 2965 2985 3014 3017 3089", "structure_Å": "C1 0.00 0.00 2.24; H2 -0.58 0.78 1.72; H3 -0.24 0.05 3.32; H4 -0.32 -0.98 1.86; C5 1.49 0.20 2.09; C6 2.05 1.48 2.26; H7 1.50 2.41 2.09; C8 3.43 1.43 2.80; H9 3.42 1.88 3.81; H10 4.14 2.07 2.22; C11 3.80 -0.06 2.80; H12 4.39 -0.29 1.89; H13 4.41 -0.35 3.66; C14 2.46 -0.81 2.73; H15 2.07 -1.03 3.74; H16 2.51 -1.76 2.19; Si(s) 1.97 0.15 -0.06"}}, "notes": ["No barrier was sought between the gas and its adsorbed state."], "run_times": ["a search for a fragment's poses with the learned potential PET-MAD (112 atoms): 760 s on 16 vCPUs (AMD EPYC).", "a search for a step's saddles with the learned potential PET-MAD (112 atoms): 1,642 s on 16 vCPUs (AMD EPYC).", "rev-vdW-DF2 search for a saddle and its ends in our DFT code, with the learned potential PET-MAD choosing the steps, 2 runs (112 atoms): 1,681 to 2,305 s each on 16 vCPUs (AMD EPYC, Intel Xeon).", "rev-vdW-DF2 relaxation of a slab in our DFT code (96 atoms): 43 s on 16 vCPUs (AMD EPYC).", "rev-vdW-DF2 single point on a slab in our DFT code, with a search for lower electronic states, 3 runs (96 to 112 atoms): 25 to 558 s each on 16 vCPUs (AMD EPYC, Intel Xeon).", "r²SCAN+rVV10 single point on a slab in our DFT code, with a search for lower electronic states, 2 runs (96 to 112 atoms): 137 to 285 s each on 16 vCPUs (AMD EPYC, Intel Xeon).", "optB88-vdW single point on a slab in our DFT code, with a search for lower electronic states, 2 runs (96 to 112 atoms): 42 to 44 s each on 16 vCPUs (AMD EPYC).", "RPBE single point on a slab in our DFT code, with a search for lower electronic states, 2 runs (96 to 112 atoms): 25 to 45 s each on 16 vCPUs (AMD EPYC, Intel Xeon).", "searches for saddles and their ends with a learned potential, and not DFT (112 atoms): 7 s on one shared H100.", "rev-vdW-DF2 force constants of an adsorbate by finite differences in our DFT code, 3 runs (112 atoms): 624 to 818 s each on 16 vCPUs (AMD EPYC)."]}